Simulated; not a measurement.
{"formula": "Al7C3N3", "space_group": "P6_3mc", "property": "plasma frequency and Fermi velocity", "method": {"name": "r²SCAN", "program": "The DFT code and BoltzTraP2 26.3.1", "known_error": "In our tests on 28 metals, its plasma frequencies missed the measured ones by 13% in the median and were mostly too high, most of all in the magnets Fe and FeSn, at 1.7 and 2.6 times the measured."}, "notes": ["BoltzTraP2 interpolated the bands from 1160 irreducible k-points. The sums over the Fermi surface are at 300 K, without spin–orbit coupling. The plasma frequency is Drude's, unscreened. All electrons are taken to have one mean free path λ, which isn't calculated. Correlations that make electrons heavier are left out."], "caution": "Some of these results are doubtful; see the notes after them.", "structure": {"cell": {"a": 3.232, "c": 31.858}, "sites": [["Al", "2a", 0, 0, 0], ["Al", "2a", 0, 0, 0.1302], ["Al", "2a", 0, 0, 0.2807], ["Al", "2b", "1/3", "2/3", 0.0726], ["Al", "2b", "1/3", "2/3", 0.2019], ["Al", "2b", "1/3", "2/3", 0.3589], ["Al", "2b", "1/3", "2/3", 0.9206], ["C", "2a", 0, 0, 0.0601], ["C", "2a", 0, 0, 0.3888], ["C", "2b", "1/3", "2/3", 0.1409], ["N", "2a", 0, 0, 0.2231], ["N", "2b", "1/3", "2/3", 0.3012], ["N", "2b", "1/3", "2/3", 0.9773]], "relaxed_in": "r²SCAN", "starting_structure": "a measured one from the Crystallography Open Database"}, "values": {"plasma_frequency_eV": 1.48, "rms_fermi_velocity_1e5_m_per_s": 3.02, "resistivity_times_mean_free_path_1e-16_ohm_m2": 80.1, "lowest_plasma_frequency_eV": 0.12, "highest_plasma_frequency_eV": 1.81, "resistivity_times_mean_free_path_along_best_axis_1e-16_ohm_m2": 53.5, "resistivity_times_mean_free_path_along_worst_axis_1e-16_ohm_m2": null}, "ground_state": {"method": "r²SCAN", "program": "dft", "energy_above_hull_meV_per_atom": 110, "magnetic_order": "none"}, "notes_on_the_results": {"notes": ["The plasma frequency is 1.81 eV in the ab plane and 0.12 along c, with a root mean square of 1.48.", "The resistivity times λ is 53.5 × 10⁻¹⁶ Ω m² in the ab plane and 17000 along c, with a harmonic mean of 80.1. A product of over 999 isn't given as a value, since it is only rough, and the k-mesh's noise can make it far too low.", "A plasma frequency under 0.2 eV may be mostly the k-mesh's noise."]}, "run_times": {"this_property": ["r²SCAN single point with band energies, 7 runs (26 atoms, 288 k-points): from 16 s (bands at 88 k-points) to 2.4 min (bands at 1,160 k-points) on 16 vCPUs, summing to 6.2 min.", "BoltzTraP2, band interpolation and Boltzmann transport, 4 runs (26 atoms, 6 bands): from 3 s (48 irreducible k-points) to 13 s (1,160 irreducible k-points) on 4 vCPUs (Intel Xeon), summing to 23 s.", "Together these used 1.7 vCPU-hours."]}}